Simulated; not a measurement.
{"formula": "CuPaBO5", "space_group": "C2/c", "property": "band gap", "method": {"name": "HSE06, without phonons or spin–orbit coupling, but for the values that name the coupling", "program": "dft", "known_error": "In our tests on nine magnetic oxides of copper, HSE06's gap was always wider than the measured one, by 1.4 eV on average."}, "notes": ["Whether the gap is direct is judged in the zone of the magnetic cell, which is twice as large as the crystal's primitive cell and folds its bands.", "Excitations within a partly filled d shell can absorb light far below this gap.", "That is with the moments along c, and is only an estimate, since a magnet's band edges may be other states in the two methods.", "The remaining notes are on the crystal's structure and ground state.", "Few compounds of Pa have been made, so a missing competing phase is likelier than usual.", "r²SCAN binds monovalent Cu in oxides too weakly against divalent Cu and the metal, by about 0.1 eV for each Cu atom in our test against measurement. So it makes Cu₂O unstable against CuO and Cu, though the real one is stable.", "r²SCAN can choose the wrong magnetic order, or give one to a crystal that really has none."], "values": {"band_gap_eV": 3.73, "gap_type": "indirect", "least_direct_gap_eV": 3.8, "band_gap_with_spin_orbit_eV": 3.72, "sizes_of_the_largest_moments_within_atomic_spheres_μB": {"Cu": 0.74, "O": 0.1}}, "structure": {"cell": {"a": 6.5, "b": 8.408, "c": 6.423, "beta": 97.49}, "sites": [["Cu", "4a", 0, 0, 0], ["Pa", "4e", 0, 0.3721, 0.25], ["B", "4e", 0, 0.7327, 0.25], ["O", "4e", 0, 0.1269, 0.25], ["O", "8f", 0.0824, 0.3768, 0.9206], ["O", "8f", 0.1573, 0.1622, 0.6749]], "relaxed_in": "r²SCAN", "starting_structure": "a calculated one from the Alexandria database"}, "ground_state": {"method": "r²SCAN", "program": "dft", "energy_above_hull_meV_per_atom": 60, "band_gap_eV": 1.5, "band_gap_with_spin_orbit_eV": 1.49, "magnetic_order": "antiferromagnetic"}, "notes_on_the_results": {"notes": ["The gap with spin–orbit coupling is HSE06's, less the 0.01 eV that the coupling takes from the gap in r²SCAN on this structure."]}, "run_times": {"this_property": ["HSE06 single point with band energies (32 atoms, 24 k-points, bands at 5 k-points, spin-polarised): 12 min on 16 vCPUs (Intel Xeon)."]}}